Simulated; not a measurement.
{"step": "cyclo[CH2CH2CH2CHCH2CH2CHCH]* → cod* + H*", "abbreviations": {"cod": "1,5-cyclooctadiene, C8H12"}, "face": "θ-CuAl₂(001)", "about": "Part of a network of reactions for the thermal atomic layer deposition of CuAl2 on itself. The slab was cut from the crystal at rev-vdW-DF2's lattice (a = 6.044, c = 4.870 Å), and is 7.1 Å thick, with its lowest 55% of atoms held and Al outermost. In rev-vdW-DF2 it had the lowest surface energy of 29 endings of 9 low-index faces that aren't polar, each in its smallest cell, at chemical potentials midway between those of the film's equilibria with its two neighbouring solids. In rev-vdW-DF2's tests of this slab with Cl, CO and an adatom, a finer k-mesh than the energies' moved an energy of adsorption by up to 0.07 eV (5.8%), a wider cell (where the site was the same) by 0.02 eV (1.8%), and more held layers by 0.10 eV (8.0%), where the percentages are of those energies' mean size. The film is taken to be this form of the crystal, though it may grow in another, or be amorphous.", "method": "Plane-wave PAW DFT in our DFT code. rev-vdW-DF2 made the structures and vibrations, from starts that learned potentials proposed, and r²SCAN+rVV10, optB88-vdW and RPBE are single points on those structures. optB88-vdW is close kin to rev-vdW-DF2, so their agreement shows little, and RPBE has no dispersion, so it binds large fragments too weakly. A star marks what is adsorbed. Each fragment is alone in its cell on a clean face, where a film that grows is crowded and rough. Energies are electronic, with no zero-point energy unless they say so. The slab is Al64Cu24, with its lowest 48 atoms held, in a cell of 1.46 nm² by 25 Å, with a dipole correction. Its k-mesh is 3×3 for structures and 3×3 for energies, which are extrapolated from a Gaussian smearing of 0.2 eV. Each energy had a search for lower electronic states. rev-vdW-DF2's also tested for a magnet, and the other methods have spin only where it found one. Wavenumbers are with the slab held still, so by the reduced mass the stretch of a bond to one of its atoms is too low, by up to about half where that atom is much the lighter. Reactants and products are each at their lowest found, and apart, from runs that aren't among those timed here. Atoms count as bonded within 1.22 times the sum of their covalent radii plus 0.1 Å, and hollows of different stacking aren't told apart.", "search": "The learned potential PET-MAD began 18 scans and 40 guesses with the bonds half made, and refined the lowest, which it also tried at 24 other places. Another learned potential climbed from 32 copies of the lowest tops. DFT tried 2 of the lowest paths, and a lower one may exist. Moves between sites and conformers are taken to be faster than the step. One calculator jumped between all these structures, which is the likely cause of any warning on its trajectory's energy.", "known_errors": ["Against 15 barriers of small molecules on Ru, Rh, Ir and NiAl, derived from measurements (three are those of functionals that match molecular beams, one of them RPBE), the mean absolute error was 0.41 eV (46% of the mean size) in rev-vdW-DF2, 0.50 (55%) in r²SCAN+rVV10, 0.35 (39%) in optB88-vdW and 0.16 (18%) in RPBE. On average rev-vdW-DF2 put the 7 from the gas 0.56 eV (77%) too low, the 5 splittings on the surface 0.29 eV (31%) too low and the 3 recombinations 0.28 eV (22%) too high. In rev-vdW-DF2, 29 differences between them of over 0.2 eV (0.87 on average) were 58% off, and 86% had the right sign. So rev-vdW-DF2 missed our pass mark (0.2 eV and 25%, with differences under 50% off and 85% right in sign). RPBE met it. Trends between faces are barely tested. No measured case had a halogen, a precursor or a large ligand, or was on Mo or a silicide.", "A random 162 steps were searched again on PET-MAD alone, about three times as hard and from another seed. In rev-vdW-DF2 its top was over 0.1 eV lower (about 14% of a typical barrier) in 24, and that much higher in 11. Only 10 of the lower ones were converged saddles that lead to the products, and those were at most 0.5 eV lower.", "As a test of the program alone, VASP made r²SCAN+rVV10 single points on the same structures for 1099 steps of smaller fragments without spin. Its barriers differed from our DFT code's by a mean 0.004 eV (0.6% of their mean size), and by at most 0.03."], "outcome": "The top is a saddle that was converged on DFT's forces, with a negative curvature along its mode. DFT relaxations from its two sides gave the structures before and after it. Those could stop at 0.05 eV/Å, so either may be a shelf and no true minimum.", "top_above_the_reactants_eV": {"rev-vdW-DF2": 1.18, "r²SCAN+rVV10": 1.21, "optB88-vdW": 1.12, "RPBE": 1.31, "range": "0.19 eV, 16% of their mean size (0.09 eV without RPBE)"}, "reaction_energy_eV": {"rev-vdW-DF2": 0.54, "r²SCAN+rVV10": 0.51, "optB88-vdW": 0.48, "RPBE": 0.23, "range": "0.31 eV, 70% of their mean size (0.06 eV without RPBE)", "signs": "agree"}, "rates": {"about": "By transition-state theory, at kT/h over the highest in free energy of the top and the two sides, with no tunnelling, diffusion or count of equivalent paths. Where two fragments meet, a constant is per site, and is to be multiplied by both coverages. The adsorbate's atoms vibrate harmonically on a rigid slab, with imaginary modes and those under 50 cm⁻¹ raised to that, which understates the entropy of what is loosely bound.", "°C": [200, 300, 400], "forward": {"rev-vdW-DF2_zero_point_change_to_the_top_eV": -0.15, "rev-vdW-DF2_prefactor_over_the_top_at_300_°C_per_s": "3.9e+12", "log10_rate_constant_per_s": {"rev-vdW-DF2": [1.6, 3.6, 5.0], "r²SCAN+rVV10": [1.2, 3.3, 4.7], "optB88-vdW": [2.2, 4.1, 5.4], "RPBE": [0.2, 2.4, 4.0], "range": [2.0, 1.7, 1.4], "range_without_RPBE": [1.0, 0.8, 0.7]}}, "backward": {"rev-vdW-DF2_zero_point_change_to_the_top_eV": -0.02, "rev-vdW-DF2_prefactor_over_the_top_at_300_°C_per_s": "2.1e+11", "log10_rate_constant_per_s": {"rev-vdW-DF2": [4.8, 5.9, 6.7], "r²SCAN+rVV10": [4.1, 5.3, 6.2], "optB88-vdW": [4.8, 5.9, 6.7], "RPBE": [0.1, 2.0, 3.4], "range": [4.7, 3.9, 3.3], "range_without_RPBE": [0.7, 0.6, 0.5]}}}, "in_rev-vdW-DF2": {"apart": {"cyclo[CH2CH2CH2CHCH2CH2CHCH]*": "C to 1 Al (×3)", "cod*": "C to 1 Al (×2)", "H*": "H to 1 Al"}, "along_the_path": {"before": {"eV_against_the_top_on_the_structures_mesh": -1.07, "parting_C11–H12_Å": 1.11, "bonded": "C to 1 Al (×3)"}, "top": {"eV_against_the_top_on_the_structures_mesh": 0.0, "parting_C11–H12_Å": 1.89, "bonded": "C to 1 Al (×3); H to 1 Al"}, "after": {"eV_against_the_top_on_the_structures_mesh": -0.31, "parting_C11–H12_Å": 3.65, "bonded": "C to 1 Al (×2); H to 1 Al"}}, "at_the_top": {"bonds_to_the_slab_Å": {"C1–Al(s)": [2.04], "C3–Al(s)": [1.99], "H12–Al(s)": [1.68], "C14–Al(s)": [2.22]}, "own_bonds_Å": {"C1–C3": 1.53, "C3–C5": 1.53, "C5–C8": 1.57, "C8–C11": 1.49, "C11–C14": 1.41, "C14–C16": 1.54, "C1–C19": 1.54, "C16–C19": 1.54}, "bader_charge_e": -2.23, "bader_charges_e": {"C1": -0.58, "C3": -0.6, "C5": 0.04, "C8": 0.05, "C11": -0.02, "C14": -0.41, "C16": 0.04, "C19": 0.05}, "work_function_eV": {"clean": 4.06, "with_it": 3.7}, "largest_move_of_a_slab_atom_Å": 0.82, "wavenumbers_cm-1": "334i 99 115 125 190 205 211 285 306 313 357 380 444 505 545 636 656 696 742 780 793 828 849 870 923 931 952 975 987 1034 1058 1065 1092 1114 1172 1193 1195 1208 1226 1270 1278 1306 1312 1323 1353 1371 1410 1422 1425 1452 1483 2668 2842 2877 2892 2907 2909 2918 2922 2928 2951 2984 3061", "structure_Å": "C1 0.00 0.00 2.16; H2 -1.04 -0.26 2.45; C3 0.76 -1.30 1.89; H4 1.71 -1.05 1.35; C5 1.18 -2.15 3.09; H6 1.46 -3.16 2.74; H7 0.32 -2.28 3.77; C8 2.41 -1.62 3.91; H9 2.04 -0.99 4.73; H10 2.91 -2.49 4.37; C11 3.40 -0.82 3.13; H12 3.40 -2.11 1.74; H13 4.44 -1.14 3.17; C14 3.15 0.48 2.64; H15 4.08 1.06 2.55; C16 2.00 1.39 3.11; H17 1.95 2.24 2.40; H18 2.32 1.84 4.07; C19 0.58 0.85 3.30; H20 -0.08 1.72 3.46; H21 0.53 0.27 4.24; Al(s) -0.33 0.95 0.39; Al(s) 0.11 -2.31 0.31; Al(s) 3.60 -2.85 0.25; Al(s) 3.06 0.45 0.43"}}, "notes_on_the_results": {"doubts": ["The top moves an atom of the slab by 0.82 Å, so it doesn't simply lie on the face as that was cut."]}, "run_times": ["a search for a fragment's poses with the learned potential PET-MAD (109 atoms): 598 s on 16 vCPUs (AMD EPYC).", "a search for a step's saddles with the learned potential PET-MAD (109 atoms): 486 s on 16 vCPUs (AMD EPYC).", "rev-vdW-DF2 search for a saddle and its ends in our DFT code, with the learned potential PET-MAD choosing the steps (109 atoms): 3,311 s on 16 vCPUs (Intel Xeon).", "rev-vdW-DF2 relaxation of a slab in our DFT code (88 atoms): 45 s on 16 vCPUs (AMD EPYC).", "rev-vdW-DF2 single point on a slab in our DFT code, with a search for lower electronic states, 3 runs (88 to 109 atoms): 29 to 698 s each on 16 vCPUs (AMD EPYC, Intel Xeon).", "r²SCAN+rVV10 single point on a slab in our DFT code, with a search for lower electronic states, 2 runs (88 to 109 atoms): 112 to 193 s each on 16 vCPUs (AMD EPYC).", "optB88-vdW single point on a slab in our DFT code, with a search for lower electronic states, 2 runs (88 to 109 atoms): 32 to 46 s each on 16 vCPUs (AMD EPYC).", "RPBE single point on a slab in our DFT code, with a search for lower electronic states, 2 runs (88 to 109 atoms): 34 to 39 s each on 16 vCPUs (AMD EPYC).", "searches for saddles and their ends with a learned potential, and not DFT (109 atoms): 7 s on one shared H100.", "rev-vdW-DF2 force constants of an adsorbate by finite differences in our DFT code, 4 runs (109 atoms): 740 to 1,236 s each on 16 vCPUs (AMD EPYC)."]}